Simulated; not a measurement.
{"formula": "Rb2NaPbF6", "space_group": "I4/m", "property": "refractive index and optical absorption", "method": {"name": "r²SCAN by independent particles, moved to HSE06's gap, without excitons, local fields, phonons or spin–orbit coupling", "program": "dft", "known_error": "We have no test on magnets, and in our tests on 54 other crystals with direct gaps over 1.2 eV, it missed the refractive index measured below the gap by 3% on average."}, "notes": ["The onsets share the error of HSE06's gap. We have no test on such magnets, and in our tests on 44 magnetic insulators of 3d metals HSE06 missed the measured gap by 0.7 eV on average.", "The remaining notes are on the crystal's structure and ground state.", "r²SCAN can choose the wrong magnetic order, or give one to a crystal that really has none."], "caution": "Some of these results are doubtful; see the notes after them.", "values": {"refractive_index_at_long_wavelengths": 1.67, "electronic_permittivity": 2.79, "refractive_index_at_589_nm": 1.41, "refractive_index_at_589_nm_by_polarisation": {"across c": 1.45, "along c": 1.31}, "birefringence_at_long_wavelengths": 0.087, "birefringence_at_589_nm": 0.148, "abbe_number": null, "onset_of_direct_absorption_at_1_per_μm_eV": 1.54, "onset_above_band_gap_eV": 0.26, "onset_of_direct_absorption_at_10_per_μm_eV": 1.54, "direct_absorption_at_589_nm_per_μm": 0, "efficiency_of_an_ideal_solar_cell_0.5_μm_thick_by_direct_absorption_percent": 6.3}, "structure": {"cell": {"a": 6.266, "c": 9.022}, "sites": [["Rb", "4d", 0, 0.5, 0.25], ["Na", "2a", 0, 0, 0], ["Pb", "2b", 0, 0, 0.5], ["F", "4e", 0, 0, 0.252], ["F", "8h", 0.2101, 0.2928, 0]], "relaxed_in": "r²SCAN", "starting_structure": "a calculated one from the Open Quantum Materials Database"}, "ground_state": {"method": "r²SCAN", "program": "dft", "energy_above_hull_meV_per_atom": 41, "magnetic_order": "antiferromagnetic"}, "notes_on_the_results": {"notes": ["Every transition is moved up by 0.89 eV, which makes the least direct gap 1.54 eV, as in HSE06. The band gap in HSE06 is 1.28 eV, and without phonons nothing is absorbed between the two.", "The transition across r²SCAN's least direct gap is weak: its Kane energy 2|p|²/m is 0.18 eV, as a mean over polarisations (0.00 across c and 0.54 along c). No transition at that point up to 3.0 eV higher has a mean Kane energy of 1 eV. But absorption is strong just above that gap, so the transition across the least direct gap doesn't describe the edge.", "Up to 9 eV, the mean ε₂, smoothed by 0.1 eV, has peaks of 1.7 at 4.8 eV, 4.1 at 6.1 eV, 1.9 at 6.7 eV and 1.3 at 7.4 eV.", "The mean index rises by 0.2829 from 656 to 486 nm, for an Abbe number of 1.4, which doesn't count, since the crystal absorbs at or near those wavelengths.", "Sunlight (AM1.5G) offers 36.2 mA/cm² above the band gap of 1.28 eV, of which a film 500 nm thick on a mirror, with no reflection at its front, absorbs 7.2 by direct transitions. With only the radiative loss of a perfect absorber with that gap, a film's efficiency would be 6.3%. That is as uncertain as the absorption near the edge.", "The shift exceeds the gap that it corrects, so the strength of the absorption near the edge is uncertain. Where that absorption is strong, the index is uncertain too, even at long wavelengths. In a magnet one shift for all transitions is crude, and those within an ion's own shell, which colour many such crystals, are missing. If p, d or f levels of Pb form a band edge, spin–orbit coupling mixes them, which can brighten a weak or forbidden transition, though not one that parity forbids.", "The remaining notes are on the crystal's structure and ground state.", "In r²SCAN, a gap as narrow as this crystal's is often half the real one, or less.", "By the formula's charges, its Pb has a partly filled s shell, so in the real crystal those ions may split into two valences, and have no moments. In our tests the lowest forms of BaBiO₃, SrBiO₃ and BiO₂ had two Bi sites and no moments."]}, "run_times": {"this_property": ["HSE06 single point (20 atoms, 32 k-points, spin-polarised): 29 s on 16 vCPUs (Intel Xeon).", "r²SCAN single point with independent-particle optics (20 atoms, 256 k-points, 154 bands, k·p interpolation between the k-points, spin-polarised): 96 s on 16 vCPUs (Intel Xeon).", "r²SCAN single point with independent-particle optics (20 atoms, 256 k-points, 1 k-point for the optics, 28 empty bands, spin-polarised): 27 s on 16 vCPUs (Intel Xeon).", "Together these used 41 vCPU-minutes."]}}